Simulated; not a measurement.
{"step": "Al(CH3)2* + RuCl2(CO)3* → Al(CH3)2Cl* + RuCl(CO)3*", "face": "Ru(0001)", "about": "Part of a network of reactions for the thermal atomic layer deposition of Ru on itself. The slab was cut from the crystal at rev-vdW-DF2's lattice (a = 2.711, c = 4.276 Å), and is 6.4 Å thick, with its lowest 50% of atoms held. In rev-vdW-DF2's tests of this slab with Cl, CO and an adatom, a finer k-mesh than the energies' moved an energy of adsorption by up to 0.01 eV (0.5%), a wider cell (where the site was the same) by 0.01 eV (0.6%), and more held layers by 0.07 eV (3.3%), where the percentages are of those energies' mean size.", "method": "Plane-wave PAW DFT in our DFT code. rev-vdW-DF2 made the structures and vibrations, from starts that learned potentials proposed, and r²SCAN+rVV10, optB88-vdW and RPBE are single points on those structures. optB88-vdW is close kin to rev-vdW-DF2, so their agreement shows little, and RPBE has no dispersion, so it binds large fragments too weakly. A star marks what is adsorbed. Each fragment is alone in its cell on a clean face, where a film that grows is crowded and rough. Energies are electronic, with no zero-point energy unless they say so. The slab is Ru100, with its lowest 50 atoms held, in a cell of 1.59 nm² by 25 Å, with a dipole correction. Its k-mesh is 2×2 shifted for structures and 3×3 shifted for energies, which are extrapolated from a Gaussian smearing of 0.2 eV. Each energy had a search for lower electronic states. rev-vdW-DF2's also tested for a magnet, and the other methods have spin only where it found one. Wavenumbers are with the slab held still, so by the reduced mass the stretch of a bond to one of its atoms is too low, by up to about half where that atom is much the lighter. Reactants and products are each at their lowest found, and apart, from runs that aren't among those timed here. For a metal complex that any cycle doses, a whole silane, H2, O2, O3 and N2O, that is only among the forms in which it lands from the gas. Atoms count as bonded within 1.22 times the sum of their covalent radii plus 0.1 Å, and hollows of different stacking aren't told apart.", "search": "The learned potential PET-MAD began 36 scans and 80 guesses with the bonds half made, and refined the lowest, which it also tried at 24 other places. Another learned potential climbed from 32 copies of the lowest tops. DFT tried 3 of the lowest paths, and a lower one may exist. Moves between sites and conformers are taken to be faster than the step. One calculator jumped between all these structures, which is the likely cause of any warning on its trajectory's energy.", "known_errors": ["Against 15 barriers of small molecules on Ru, Rh, Ir and NiAl, derived from measurements (three are those of functionals that match molecular beams, one of them RPBE), the mean absolute error was 0.41 eV (46% of the mean size) in rev-vdW-DF2, 0.50 (55%) in r²SCAN+rVV10, 0.35 (39%) in optB88-vdW and 0.16 (18%) in RPBE. On average rev-vdW-DF2 put the 7 from the gas 0.56 eV (77%) too low, the 5 splittings on the surface 0.29 eV (31%) too low and the 3 recombinations 0.28 eV (22%) too high. In rev-vdW-DF2, 29 differences between them of over 0.2 eV (0.87 on average) were 58% off, and 86% had the right sign. So rev-vdW-DF2 missed our pass mark (0.2 eV and 25%, with differences under 50% off and 85% right in sign). RPBE met it. Trends between faces are barely tested. No measured case had a halogen, a precursor or a large ligand, or was on Mo or a silicide.", "In all 26 whole reactions that were checked against tabulated enthalpies (of metal halides, carbonyls and RuO₄), all four methods put the way from the gaseous precursor to the film too far uphill, by a mean 1.6 to 1.9 eV a molecule (47% to 57% of the mean size). Their spread doesn't show this error, and how it's shared among the steps is unknown.", "A random 162 steps were searched again on PET-MAD alone, about three times as hard and from another seed. In rev-vdW-DF2 its top was over 0.1 eV lower (about 14% of a typical barrier) in 24, and that much higher in 11. Only 10 of the lower ones were converged saddles that lead to the products, and those were at most 0.5 eV lower.", "As a test of the program alone, VASP made r²SCAN+rVV10 single points on the same structures for 1099 steps of smaller fragments without spin. Its barriers differed from our DFT code's by a mean 0.004 eV (0.6% of their mean size), and by at most 0.03."], "outcome": "On the lowest proposed path DFT couldn't converge this step's saddle, so the barrier is only an estimate, which may be too high or too low. The top is no stationary point: DFT relaxed it with its reacting coordinates held where PET-MAD's path was highest, and with springs on any other bond within the adsorbate that was about to part. ", "reaction_energy_eV": {"rev-vdW-DF2": -0.41, "r²SCAN+rVV10": -0.65, "optB88-vdW": -0.36, "RPBE": -0.07, "range": "0.58 eV, 156% of their mean size (0.29 eV without RPBE)", "signs": "agree"}, "in_rev-vdW-DF2": {"apart": {"Al(CH3)2*": "Al to 3 Ru; C to 1 Ru", "RuCl2(CO)3*": "Ru to 3 Ru; C to 1 Ru (×2); Cl to 2 Ru (×2)", "Al(CH3)2Cl*": "Al to 3 Ru; Cl to 1 Ru", "RuCl(CO)3*": "Ru to 3 Ru; C to 1 Ru (×2); C to 3 Ru; Cl to 1 Ru"}, "at_the_top": {"bonds_to_the_slab_Å": {"Al1–Ru(s)": [2.45, 2.7, 2.74], "C2–Ru(s)": [2.19], "H4–Ru(s)": [1.99], "Ru10–Ru(s)": [2.66, 2.73, 2.86], "C11–Ru(s)": [2.03, 2.51], "O12–Ru(s)": [2.28], "C15–Ru(s)": [2.06], "Cl17–Ru(s)": [2.44, 2.64, 2.82], "Cl18–Ru(s)": [2.6, 2.81]}, "own_bonds_Å": {"Al1–C2": 2.42, "C2–H4": 1.15, "Al1–C6": 1.95, "Ru10–C11": 1.98, "C11–O12": 1.24, "Ru10–C13": 1.92, "C13–O14": 1.15, "Ru10–C15": 2.0, "C15–O16": 1.2, "Ru10–Cl17": 2.7, "Al1–Cl18": 2.46, "Ru10–Cl18": 2.79}, "bader_charge_e": -0.73, "bader_charges_e": {"Al1": 1.94, "C2": -0.41, "C6": -0.73, "Ru10": 0.61, "C11": 0.55, "O12": -1.1, "C13": 0.93, "O14": -1.1, "C15": 0.7, "O16": -1.11, "Cl17": -0.46, "Cl18": -0.62}, "work_function_eV": {"clean": 5.29, "with_it": 5.21}, "d_band_centre_of_the_bonded_atoms_when_clean_eV": -1.46, "largest_move_of_a_slab_atom_Å": 0.12, "wavenumbers_cm-1": "34i 22 39 49 60 68 71 81 83 96 102 126 135 139 140 151 163 169 195 212 226 255 265 290 347 365 385 398 404 412 434 447 493 582 639 655 658 664 772 1174 1196 1351 1392 1400 1440 1467 1685 1987 2391 2768 2805 2934 3019 3021"}}, "notes": ["Whatever has over nine atoms other than H is in a wider cell than the rest. Each energy is taken against its own cell's clean slab."], "notes_on_the_results": {"doubts": ["RuCl(CO)3* has a ligand that touches its Ru only by another atom than the usual C, which is 2.65 Å away."]}, "run_times": ["a search for a fragment's poses with the learned potential PET-MAD (109 atoms): 706 s on 16 vCPUs (AMD EPYC).", "a search for a step's saddles with the learned potential PET-MAD (118 atoms): 6,721 s on 16 vCPUs (Intel Xeon).", "rev-vdW-DF2 search for a saddle and its ends in our DFT code, with the learned potential PET-MAD choosing the steps (118 atoms): 12,030 s on 16 vCPUs (Intel Xeon).", "rev-vdW-DF2 relaxation of a slab in our DFT code (100 atoms): 82 s on 16 vCPUs (AMD EPYC).", "rev-vdW-DF2 single point on a slab in our DFT code, with a search for lower electronic states, 3 runs (100 to 118 atoms): 47 to 1,605 s each on 16 vCPUs (AMD EPYC, Intel Xeon).", "r²SCAN+rVV10 single point on a slab in our DFT code, with a search for lower electronic states, 2 runs (100 to 118 atoms): 266 to 769 s each on 16 vCPUs (AMD EPYC, Intel Xeon).", "optB88-vdW single point on a slab in our DFT code, with a search for lower electronic states, 2 runs (100 to 118 atoms): 78 to 113 s each on 16 vCPUs (AMD EPYC).", "RPBE single point on a slab in our DFT code, with a search for lower electronic states, 2 runs (100 to 118 atoms): 54 to 135 s each on 16 vCPUs (AMD EPYC).", "searches for saddles and their ends with a learned potential, and not DFT (118 atoms): 16 s on one shared H100.", "rev-vdW-DF2 force constants of an adsorbate by finite differences in our DFT code, 3 runs (118 atoms): 2,313 to 3,261 s each on 16 vCPUs (Intel Xeon)."]}